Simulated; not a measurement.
{"formula": "YCuSe2", "space_group": "P2/m", "property": "point defect", "of": {"defect": "Y on Cu's site"}, "method": {"name": "HSE06 supercell at one k-point, with the atoms held where r²SCAN left them after a search in PBEsol, and corrected for its size", "program": "VASP 6.6.1, with our DFT code for the band gap and the permittivities, and pydefect 0.10.1 for the correction"}, "notes": ["Charges from +2 to −2 were calculated, in a supercell of 48 atoms whose images lie 9.5 Å apart. There, at one mean-value k-point, away from Γ, VASP relaxed 20 defect structures with PBEsol, and then, with r²SCAN, the best at each charge that the defect held. A relaxation stops, often at its first step in the second functional, once it is predicted to gain under 4 meV more in the first or 8 meV in the second, and that gain is counted. One that runs out of steps may have up to 50 meV left. The size correction (after Kumagai and Oba) uses a static permittivity of 11.6 to 17.1 by axis.", "Only the nearest neighbours are listed, so longer bonds may be left out.", "The remaining notes are on the crystal's structure and ground state.", "r²SCAN puts Cu's and Ag's filled d levels too high, so such a compound's gap is typically 0.6 to 1.1 eV too narrow, and can close."], "caution": "Some of these results are doubtful; see the notes after them.", "structure": {"cell": {"a": 6.448, "b": 4.07, "c": 7.048, "beta": 91.22}, "sites": [["Y", "1a", 0, 0, 0], ["Y", "1f", 0, 0.5, 0.5], ["Cu", "2m", 0.3663, 0, 0.3397], ["Se", "2m", 0.2532, 0, 0.6718], ["Se", "2n", 0.2557, 0.5, 0.1711]], "relaxed_in": "r²SCAN", "starting_structure": "a calculated one from the Alexandria database"}, "values": {"host_band_gap_eV": 1.61, "stable_charges": [2, 1, 0], "further_charges_may_be_stable": true, "transition_levels": [{"charges": "+2/+1", "above_valence_band_eV": 1.4, "below_conduction_band_eV": 0.21}, {"charges": "+1/0", "above_valence_band_eV": null, "below_conduction_band_eV": null}]}, "ground_state": {"method": "r²SCAN", "program": "our DFT code", "energy_above_hull_meV_per_atom": 7, "magnetic_order": "none"}, "notes_on_the_results": {"notes": ["VASP then ran HSE06 on five of the defect's structures and on the perfect cell, with the atoms held. Those are the states that were stable in r²SCAN or might become so, and the hybrid hasn't tested any other charge. The valence-band top is the perfect cell's highest level, moved by r²SCAN's step from its k-point to the true top, and the gap of 1.6 eV is HSE06's by our DFT code.", "As the Fermi level rises through the gap, the defect's charge goes from +2 to +1, then 0. (+2/+1) lies 1.40 eV above the valence-band top and 0.21 eV below the conduction-band bottom. (+1/0) isn't settled: at a charge of 0, a further electron may well be held like the one before it, but this method can't show by how much. It isn't known whether the defect can turn negative.", "Counting from the valence-band top, the study from r²SCAN's energies, in the same gap, has (+2/+1) at 1.42 eV; (+1/0) not settled.", "At a charge of +2, it has 4 Se at 2.59 to 2.73 Å and 1 Cu at 3.05 Å, where Cu had 4 Se at 2.46 Å and 1 Cu at 2.81 Å, and lies 0.5 Å off the site. At a charge of +1, with one unpaired electron and 48% of the atoms' spin on two Y, it has 4 Se at 2.61 to 2.74 Å and 1 Cu at 3.01 Å, where Cu had 4 Se at 2.46 Å and 1 Cu at 2.81 Å, and lies 0.5 Å off the site.", "These further numbers aren't settled. By HSE06's own states, at +2, +1, 0 and −1, (+1/0) lies 0.04 eV inside the conduction band.", "Another form of this crystal is 4 meV per atom lower, so this one may be unstable to a distortion that this supercell can't hold."], "on_the_method": {"known_error": "This sort of defect wasn't checked systematically, but donors' levels deeper than 0.1 eV were 0.3 eV from measured ones on average, and anion vacancies' 0.5 eV."}}, "run_times": {"this_property": ["Our DFT code, r²SCAN single point (8 atoms, 48 k-points): 9 s on 4 vCPUs (Intel Xeon).", "Our DFT code, HSE06 single point with band energies (8 atoms, 105 k-points, bands at 3 k-points): 3.4 min on 16 vCPUs (Intel Xeon).", "Our DFT code, r²SCAN single point with band energies (8 atoms, 96 k-points, bands at 4 k-points): 24 s on 4 vCPUs (Intel Xeon).", "Our DFT code, r²SCAN DFPT Γ-point phonons, permittivity and Born charges with their ground state (8 atoms, 128 k-points, 432-point k-mesh for the density and further k-points of its own for the field's response): 4.1 min on 16 vCPUs (Intel Xeon).", "pydefect, finite-size charge corrections, 22 runs: 1 to 3 s each on 4 vCPUs, summing to 57 s.", "Its runs, timed or not, include those on the perfect crystal, and the semilocal search for the defect's structures."]}}